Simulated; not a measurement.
{"formula": "La4Cu6MnS10", "space_group": "P-1", "property": "refractive index and optical absorption", "method": {"name": "r²SCAN by independent particles, moved to HSE06's gap, without excitons, local fields, phonons or spin–orbit coupling", "program": "dft", "known_error": "We have no test on magnets, and in our tests on 54 other crystals with direct gaps over 1.2 eV, it missed the refractive index measured below the gap by 3% on average."}, "notes": ["In a magnet one shift for all transitions is crude, and those within an ion's own shell, which colour many such crystals, are missing. r²SCAN misplaces the f levels of La, so the transitions from or to them are unreliable.", "The onsets share the error of HSE06's gap. In our tests on 44 magnetic insulators of 3d metals, HSE06 missed the measured gap, mostly an edge of absorption, by 0.7 eV on average, and was usually too wide.", "The remaining notes are on the crystal's structure and ground state.", "r²SCAN can choose the wrong magnetic order, or give one to a crystal that really has none."], "caution": "The crystal's structure or ground state is in some doubt; see the notes after the results.", "values": {"refractive_index_at_long_wavelengths": 2.77, "electronic_permittivity": 7.68, "refractive_index_at_589_nm": 3.03, "refractive_index_at_589_nm_by_polarisation": {"at 11° from a": 2.97, "nearly perpendicular to the ac plane": 3.05, "at 26° from c": 3.08}, "birefringence_at_long_wavelengths": 0.068, "birefringence_at_589_nm": 0.102, "abbe_number": null, "onset_of_direct_absorption_at_1_per_μm_eV": 2.74, "onset_above_band_gap_eV": 0.22, "onset_of_direct_absorption_at_10_per_μm_eV": 2.97, "direct_absorption_at_589_nm_per_μm": 0, "efficiency_of_an_ideal_solar_cell_0.5_μm_thick_by_direct_absorption_percent": 7.7}, "structure": {"cell": {"a": 6.604, "b": 7.301, "c": 8.822, "alpha": 83.56, "beta": 74.3, "gamma": 89.86}, "sites": [["La", "2i", 0.2234, 0.426, 0.6722], ["La", "2i", 0.4421, 0.0899, 0.2523], ["Cu", "2i", 0.057, 0.8391, 0.5492], ["Cu", "2i", 0.1671, 0.4041, 0.0734], ["Cu", "2i", 0.2764, 0.7039, 0.1543], ["Mn", "1a", 0, 0, 0], ["S", "2i", 0.0293, 0.9142, 0.283], ["S", "2i", 0.1802, 0.4069, 0.3315], ["S", "2i", 0.1804, 0.6924, 0.9187], ["S", "2i", 0.372, 0.2056, 0.9258], ["S", "2i", 0.41, 0.7707, 0.4997]], "relaxed_in": "r²SCAN", "starting_structure": "a measured one from the Crystallography Open Database"}, "ground_state": {"method": "r²SCAN", "program": "dft", "energy_above_hull_meV_per_atom": 6, "magnetic_order": "antiferromagnetic"}, "notes_on_the_results": {"notes": ["Every transition is moved up by 0.85 eV, which makes the least direct gap 2.64 eV, as in HSE06. The band gap in HSE06 is 2.52 eV, and without phonons nothing is absorbed between the two.", "The transition across r²SCAN's least direct gap is weak: its Kane energy 2|p|²/m is 0.08 eV, as a mean over polarisations. The first transition at that point whose mean Kane energy is 1 eV or more lies 0.88 eV higher.", "Some polarisation reaches 1 per μm at 2.70 eV, and at 2.80 eV all of them do, a spread of 0.11 eV. The first polarisation lies at 20° from b and the last at 32° from a, 87° apart.", "Up to 10 eV, the mean ε₂, smoothed, has peaks of 9.6 at 3.9 eV and 8.1 at 7.1 eV.", "The mean index rises by 0.2926 from 656 to 486 nm, for an Abbe number of 7.0, which doesn't count, since the crystal absorbs at or near those wavelengths.", "Sunlight (AM1.5G) offers 5.9 mA/cm² above the band gap of 2.52 eV, of which a film 500 nm thick on a mirror, with no reflection at its front, absorbs 3.8 by direct transitions. With only the radiative loss of a perfect absorber with that gap, a film's efficiency would be 7.7%.", "The remaining notes are on the crystal's structure and ground state.", "Without a U, the gap in r²SCAN of a compound with moments on an open d shell can be several times too narrow."]}, "run_times": {"this_property": ["HSE06 single point with band energies (42 atoms, 8 k-points, bands at 3 k-points, spin-polarised): 84 s on 32 vCPUs (AMD EPYC).", "r²SCAN single point with independent-particle optics, 2 runs (42 atoms, 48 k-points, spin-polarised): 2.4 min (1 k-point for the optics, 172 empty bands) and 52 min (263 empty bands) on 16 vCPUs (AMD EPYC).", "Together these used 15 vCPU-hours."]}}